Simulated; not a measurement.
{"series": "Exchange of F in MF5 with H2, in the gas", "what_changes": "the central atom, M", "about": "These values are gathered from the members' own records, and the series may have further members that aren't given here. A pair of members is compared in the methods that have both. The methods disagree on it if two put it in opposite orders, each by more than any stated margin, and it's otherwise too close to tell if one is within that margin. Signs are counted likewise. A percentage is null where the mean size is within the margin. Agreement between methods doesn't show that they're right.", "quantities": [{"quantity": "the reaction's enthalpy at 298 K, in kJ/mol", "methods_and_checks": ["Single points, in Gaussian bases, on PBE0-D3(BJ) structures, with shared vibrational and spin–orbit terms. CCSD(T) is in a triple-zeta basis, with MP2's correction to quadruple zeta. A member may never have been made. The check that follows covers only the members that are marked as within it. On 30 measured exchange enthalpies (nearly all the mean, per ligand, of replacing all of a centre's halides, methyls or hydrides with HF or water), ωB97M-V is off by a mean of 5 kJ/mol (11%), and passes the marks that were set beforehand."], "members": [{"member": "NbF5", "ωB97M-V": 151.6, "PBE0-D3(BJ)": 146.6, "r²SCAN-D4": 168.7, "ωB97M(2)": 155.7, "CCSD(T)": 146.1}, {"member": "TaF5", "ωB97M-V": 157.8, "PBE0-D3(BJ)": 152.5, "r²SCAN-D4": 172.9, "ωB97M(2)": 159.0, "CCSD(T)": 163.2}, {"member": "MoF5", "ωB97M-V": 78.8, "PBE0-D3(BJ)": 77.7, "r²SCAN-D4": 100.7, "ωB97M(2)": 84.8, "CCSD(T)": 69.3}, {"member": "WF5", "ωB97M-V": 81.4, "PBE0-D3(BJ)": 78.0, "r²SCAN-D4": 96.9, "ωB97M(2)": 83.3, "CCSD(T)": 80.1}, {"member": "RuF5", "ωB97M-V": -95.6, "PBE0-D3(BJ)": -90.9, "r²SCAN-D4": -58.2, "ωB97M(2)": -84.9, "CCSD(T)": -111.4}, {"member": "IrF5", "note": "IrHF4 has a degenerate ground state, whose spin–orbit lowering (about 19 kJ/mol to first order) is treated only roughly, and may be missed in part or wholly. Every method shares that error. In ωB97M-V the broken-symmetry singlet (a mixture of spins, with ⟨S²⟩ = 0.62 in ωB97M-V) of IrHF4 is only 9 kJ/mol higher, which is too little to be sure of its spin.", "ωB97M-V": -168.2, "PBE0-D3(BJ)": -167.8, "r²SCAN-D4": -141.5, "ωB97M(2)": -163.0, "CCSD(T)": -179.6}], "agreement": {"margin": 4.0, "all methods": {"on_each_member's_sign": {"agree": 6, "disagree": 0}, "on_each_pair's_order": {"agree": 13, "disagree": 0, "too_close_to_tell": 2}}, "PBE0-D3(BJ) against ωB97M-V": {"on_each_member's_sign": {"agree": 6, "disagree": 0}, "on_each_pair's_order": {"agree": 14, "disagree": 0, "too_close_to_tell": 1}, "mean_difference": -1.62, "mean_absolute_difference_as_percent_of_the_mean_size": 2.7, "mean_absolute_difference_in_changes_between_members_as_percent_of_their_mean_size": 2.9}, "r²SCAN-D4 against ωB97M-V": {"on_each_member's_sign": {"agree": 6, "disagree": 0}, "on_each_pair's_order": {"agree": 14, "disagree": 0, "too_close_to_tell": 1}, "mean_difference": 22.3, "mean_absolute_difference_as_percent_of_the_mean_size": 18.2, "mean_absolute_difference_in_changes_between_members_as_percent_of_their_mean_size": 6.3}, "ωB97M(2) against ωB97M-V": {"on_each_member's_sign": {"agree": 6, "disagree": 0}, "on_each_pair's_order": {"agree": 13, "disagree": 0, "too_close_to_tell": 2}, "mean_difference": 4.85, "mean_absolute_difference_as_percent_of_the_mean_size": 4.0, "mean_absolute_difference_in_changes_between_members_as_percent_of_their_mean_size": 2.6}, "CCSD(T) against ωB97M-V": {"on_each_member's_sign": {"agree": 6, "disagree": 0}, "on_each_pair's_order": {"agree": 14, "disagree": 0, "too_close_to_tell": 1}, "mean_difference": -6.35, "mean_absolute_difference_as_percent_of_the_mean_size": 6.7, "mean_absolute_difference_in_changes_between_members_as_percent_of_their_mean_size": 5.9}}}, {"quantity": "the saddle point's enthalpy over the separate reactants at 298 K, in kJ/mol", "methods_and_checks": ["Single points, in Gaussian bases, on PBE0-D3(BJ) structures, with shared vibrational and spin–orbit terms. CCSD(T) is in a triple-zeta basis, with MP2's correction to quadruple zeta. A member may never have been made. The check that follows covers only the members that are marked as within it. A check on 9 measured activation energies (of β-hydride elimination from alkyls of B, Al and Ga, and of the decay of SiH4, Si2H6 and GeH4) missed its marks, as only 5 gave a saddle in PBE0. With ωB97M-V added for such saddles, 9 of the same cases give one, and ωB97M-V is off by a mean of 10 kJ/mol (6.3%), and most on Si2H6, whose saddle lies under its products. Its changes between like molecules are 83% off, and too few are clear for a verdict. Any complex of the two reactants isn't calculated here. Where a Lewis acid meets a base such as NH3 or H2O, the barrier from their complex can be higher by 100 kJ/mol or more."]}]}